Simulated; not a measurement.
{"material": "amorphous Si₃₆Al₃₅Ti₂₂P₇ oxide", "nominal_atomic_percent": {"Al": 12.24, "O": 65.03, "P": 2.45, "Si": 12.59, "Ti": 7.69}, "how_its_cells_were_made": "The learned potential PET-MAD-S 1.6 cooled 6 melts of about 100 atoms (starting temperature 3700 to 4000 K) at 81 to 89 K/ps, with its pressure corrected to DFT's, to 45% of their starting temperature, and then to 300 K in a few ps. VASP, in r²SCAN+rVV10 without spin, then relaxed each glass's atoms and volume at 0 K. Springs kept the hot anions from pairing. So fast a quench leaves more disorder than a real glass has, and the composition may really crystallise or unmix.", "cell": "Number 4 of 6. One cell's values scatter about the glass's.", "atoms_in_the_cell": {"Al": 12, "O": 65, "P": 2, "Si": 13, "Ti": 8}, "structure": {"method": "A learned potential's quench, last relaxed in r²SCAN+rVV10 by our DFT code.", "cubic_cell_side_angstrom": 10.768, "positions_angstrom": {"Al": [[9.08, 1.14, 7.4], [8.12, 7.0, 0.22], [7.26, 5.68, 6.05], [2.27, 3.34, 5.64], [5.02, 9.31, 1.69], [0.43, 7.2, 5.61], [8.69, 1.75, 4.77], [1.49, 2.46, 2.64], [6.28, 5.08, 9.09], [3.75, 4.27, 3.06], [1.17, 0.58, 9.86], [0.59, 8.0, 8.72]], "O": [[8.7, 2.27, 8.79], [7.83, 2.04, 6.3], [3.66, 3.29, 4.55], [6.12, 3.84, 10.4], [6.49, 3.58, 8.08], [3.01, 5.74, 3.75], [9.88, 7.16, 8.78], [6.9, 7.19, 1.56], [8.69, 5.54, 7.01], [10.38, 4.64, 2.73], [5.51, 6.45, 10.1], [9.39, 0.38, 5.64], [4.39, 10.39, 4.95], [5.27, 1.97, 6.27], [4.6, 8.63, 0.17], [9.3, 0.36, 0.25], [2.2, 9.27, 2.35], [5.56, 1.56, 3.46], [2.97, 4.96, 9.43], [6.03, 10.15, 6.97], [2.29, 0.94, 3.11], [8.4, 10.45, 8.1], [9.15, 8.09, 3.11], [0.87, 6.91, 2.2], [0.04, 10.18, 3.83], [4.6, 7.84, 2.66], [8.14, 1.23, 3.18], [9.37, 3.4, 4.62], [4.06, 10.76, 1.72], [5.2, 4.97, 2.3], [2.17, 0.51, 8.47], [0.99, 5.01, 0.47], [6.32, 0.85, 9.2], [4.94, 7.98, 5.81], [10.0, 8.45, 5.73], [2.67, 3.48, 1.99], [6.56, 4.19, 5.52], [7.34, 6.62, 4.58], [10.63, 2.03, 2.22], [1.48, 7.85, 4.35], [3.2, 6.37, 1.05], [6.83, 9.29, 4.58], [1.04, 3.4, 4.29], [10.67, 9.2, 1.18], [10.14, 4.5, 8.98], [1.21, 7.18, 7.2], [0.17, 9.67, 9.49], [9.42, 6.16, 0.93], [8.53, 8.62, 10.58], [0.04, 1.62, 7.34], [8.91, 3.15, 0.22], [1.71, 7.05, 9.68], [4.18, 7.81, 8.34], [1.01, 10.2, 6.35], [6.53, 10.06, 2.14], [2.44, 1.65, 6.05], [6.44, 8.88, 9.11], [3.65, 5.86, 6.71], [10.68, 5.56, 5.04], [7.01, 1.66, 1.08], [1.63, 4.28, 6.93], [6.1, 6.19, 7.43], [7.88, 5.84, 9.55], [0.38, 2.14, 9.99], [1.83, 0.41, 0.71]], "P": [[2.57, 10.7, 1.96], [10.51, 4.31, 4.22]], "Si": [[4.73, 6.99, 7.03], [9.18, 5.76, 8.51], [5.18, 8.02, 9.6], [9.74, 9.6, 10.69], [6.64, 0.88, 2.47], [2.25, 5.82, 10.61], [0.0, 5.71, 1.53], [9.89, 3.03, 9.62], [5.58, 9.47, 5.59], [1.44, 0.84, 7.08], [6.5, 2.99, 6.57], [10.48, 9.95, 5.4], [6.83, 10.3, 8.37]], "Ti": [[2.25, 5.65, 7.85], [9.11, 1.72, 1.41], [7.02, 2.39, 10.0], [2.66, 7.25, 3.02], [0.11, 8.67, 2.84], [5.14, 6.43, 1.37], [4.33, 1.45, 4.86], [7.41, 7.94, 3.43]]}}, "density": {"method": "The volume that VASP's r²SCAN+rVV10 gave after the learned potential's quench.", "known_error": "It was 4% from the measured density (root mean square) in 45 oxide glasses and dense films.", "g_per_cm3": 2.89}, "thermal_conductivity": {"method": "Calculated by the harmonic theory of Allen and Feldman, in r²SCAN+rVV10 without spin, by our plane-wave PAW DFT code. That relaxed the cell's atoms again at its volume, to 0.003 eV/Å, and found its force constants by perturbation theory, at 500 eV and Γ. They were interpolated to 4×4×4 wavevectors, with the long-ranged forces of the Born charges. A mode's diffusivity sums its couplings to the others by the heat flux, and we gave that sum's delta function a Gaussian's standard deviation of 1.4 meV, which is four spacings of the lower half of the modes. The modes have Bose–Einstein statistics, and the structure is frozen at every temperature. Anharmonicity, the long free paths of sound waves, any electrons' heat and a film's interfaces are left out.", "known_error": "It usually reads low, and it failed its check on films. For about 55 bulk oxide glasses at room temperature, it gave a median 0.8 of the measured value, and 0.65 to 1.1 for eight in ten. About a quarter of those were measured as diffusivities, which we multiplied by our own heat capacities. For 19 oxide and nitride films the median was 0.8 too, but that range was 0.5 to 1.6, and it predicted the changes between one laboratory's films no better than assuming none. In–Zn and In–Ga–Zn oxides read 0.45 to 0.75, and no oxide of Hf or Zr could be checked. Other temperatures are nearly unchecked, and the cold values can be much lower still, as Si₃N₄'s was at 100 K.", "at_300_k_w_per_m_k": 0.963, "along_x_y_and_z_at_300_k_w_per_m_k": [0.809, 1.03, 1.05], "by_temperature_w_per_m_k": {"100 K": 0.456, "150 K": 0.652, "200 K": 0.79, "250 K": 0.889, "300 K": 0.963, "400 K": 1.06, "500 K": 1.12, "600 K": 1.16}}, "dielectric_response": {"method": "Perturbation theory in r²SCAN+rVV10 by our DFT code, on a shifted 2×2×2 mesh, with the ions' part from the harmonic modes at Γ. One soft mode can dominate that part in a cell.", "known_error": "These weren't themselves checked against measurements. In 356 oxide cells both constants were a median 2% above those of a method in VASP, whose static constant erred by about 25% against measured oxides. That one was 1.6 to 1.8 times too high for five of nine films with much La or Zr, and only 0.4 to 0.6 of the four highest measured constants, those of Nb₂O₅, SrTa₂O₆, LaLuO₃ and a bismuth borate.", "electronic_dielectric_constant": 2.93, "static_dielectric_constant": 7.71, "mean_born_charges_e": {"Al": 2.94, "O": -1.84, "P": 3.72, "Si": 3.38, "Ti": 4.08}}, "run_times": ["r²SCAN+rVV10 relaxation, perturbation theory with a field and Allen–Feldman sums in our DFT code (100 atoms): 411 s on 16 vCPUs (AMD EPYC)."]}